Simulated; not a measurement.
{"molecule": "Ga(allyl)Me2", "what": "The cross section and rate for the ionisation of (allyl)dimethylgallium by electrons, with its polarisability, in the gas", "formula": "C5H11Ga", "ligands": {"allyl": "allyl", "Me": "methyl"}, "about": "Each species is calculated as one molecule in vacuum, in its lowest form found. Molecules are chosen to fill series, and some have never been made.", "series": ["The ions of M(allyl)Me2, in the gas", "The ions of GaMe2X, in the gas", "The ions of Ga(allyl)₃₋ₙMeₙ, in the gas", "The ions of Ga(allyl)Meₙ, in the gas"], "method": {"structure": "The lowest form found of the neutral, a singlet, from starts that the learned potential OrbMol-v2 proposed. It was relaxed in ωB97X-D3(BJ), in PySCF.", "cross_section": "The binary-encounter-Bethe (BEB) model of Kim and Rudd (Phys. Rev. A 50, 3954), a formula with no fitted constant, on the binding and kinetic energies of Hartree–Fock orbitals from PySCF 2.15.1. Those are in def2-TZVP. The level with the largest share (99%) of the orbital that ωB97X-D3(BJ)'s ion lacks is moved to ωB97M-V's vertical ionisation energy, as is any that lies above that, and the others keep Hartree–Fock's energies, which are often too deep. The rates depend strongly on those levels, so they're rougher than the peak. It's the total over all the ions that a collision gives, but leaves out excitation followed by autoionisation. Orbitals of like energies are listed together. Atoms beyond Ne have that basis uncontracted, and SBKJC core potentials, after Huo and Kim (Chem. Phys. Lett. 319, 576). Ionisation from those cores is left out.", "on_G₀W₀'s_levels": "The same sum, on ωB97X-D3(BJ)'s orbitals in that basis, with their binding energies from PySCF's G₀W₀ (density-fitted, by analytic continuation), and with no level moved. Each estimates a band of the photoelectron spectrum, without spin–orbit coupling, though beyond about 20 eV a real band often breaks up into satellites. Levels that DFT puts deeper than 40 eV only keep DFT's energies, and are marked so. A level's make-up is Löwdin's, in the free atoms' orbitals.", "dipole_and_polarisability": "ωB97M-V without its VV10 term, in PySCF, with all electrons in x2c-TZVPPall and diffuse functions. The polarisability is the electronic part alone, from the dipole in small static fields."}, "checks_against_measurements": ["On 13 measured peak cross sections of main-group molecules (etchants, CO2 and halides of Si, Ga, Ge and Sn), BEB on Hartree–Fock's levels is off by a mean of 1.54 Å² (20.6%), and it misses the limits that were set beforehand (20% in values, 50% in their differences, and 85% of those with the right sign). Its mean signed error is -9.8%, and its largest is 3.71 Å². Its differences between related molecules are 38% off, and 10 of the 11 that are clearly not zero have the right sign. On those 13, BEB on G₀W₀'s levels is off by 22.7%, and misses the limits too. On 7 more (alcohols, oxides of nitrogen and C2H2), which are too few to judge, the two are off by 12.5% and 20.6%, or 16.1% and 19.5% with a rough value for SiMe4.", "The rates, and the cross sections away from the peak, aren't checked.", "On 240 measured photoelectron bands up to 20 eV, of 50 small closed-shell molecules with no metal (matched in order), G₀W₀ is off by a mean of 0.24 eV (1.6%) and at most 1.0 eV, which passes the limit of 3% that was set beforehand. On 58 measured first bands of closed shells, many with heavy atoms, G₀W₀ is off by a mean of 0.15 eV (1.3%) and at most 0.5 eV, which passes the limit of 3% that was set beforehand. Radicals' aren't checked.", "On 16 measured polarisabilities (of hydrides, halides, three metallocenes and OsO4), ωB97M-V is off by a mean of 0.31 Å³ (3.6%), which passes the limit of 6% that was set beforehand, as do its trends. It had no case like this one, so this counts as unchecked."], "vertical_ionisation_energy_eV": {"ωB97M-V": 8.41, "PBE0-D3(BJ)": 8.25, "r²SCAN-D4": 8.15, "B2GP-PLYP-D3(BJ)": 8.39, "CCSD(T)": 8.53}, "Hartree–Fock_orbitals_[binding_eV,kinetic_eV,electrons]": [[8.7, 31.3, 2, "moved to the ionisation energy"], [10.4, 34.5, 2], [11.4, 31.6, 2], [13.4, 30.7, 2], [14.1, 30.6, 2], [14.5, 26.0, 6], [14.7, 25.3, 2], [15.1, 25.1, 2], [15.9, 30.8, 2], [17.4, 27.3, 2], [20.4, 32.8, 2], [24.6, 39.0, 4], [25.0, 37.1, 2], [28.9, 49.8, 2], [31.1, 345.7, 10], [122.3, 166.8, 6], [178.3, 88.6, 2], [305.1, 435.9, 10]], "BEB_cross_section_Å²": {"10 eV": 0.327, "12 eV": 0.976, "15 eV": 2.36, "20 eV": 6.05, "30 eV": 11.2, "50 eV": 15.6, "70 eV": 16.4, "100 eV": 16.0, "200 eV": 12.7, "500 eV": 7.59, "1000 eV": 4.68}, "its_peak": {"eV": 74, "Å²": 16.4}, "BEB_rate_coefficient_for_Maxwellian_electrons_m³_per_s": {"kT = 2 eV": {"value": 5.3e-16, "with_the_methods'_highest_and_lowest_ionisation_energies": [5e-16, 6e-16]}, "kT = 3 eV": {"value": 3.7e-15, "with_the_methods'_highest_and_lowest_ionisation_energies": [3.6e-15, 4e-15]}, "kT = 5 eV": {"value": 2.3e-14, "with_the_methods'_highest_and_lowest_ionisation_energies": [2.2e-14, 2.3e-14]}, "kT = 10 eV": {"value": 1.1e-13, "with_the_methods'_highest_and_lowest_ionisation_energies": [1.1e-13, 1.2e-13]}}, "on_G₀W₀'s_levels": {"G₀W₀_levels_[binding_eV,kinetic_eV,electrons,make-up]": [[8.6, 34.2, 2, "83% C 2p"], [9.8, 37.1, 2, "73% C 2p"], [10.8, 33.3, 2, "82% C 2p"], [12.6, 31.6, 2, "58% C 2p, 37% H 1s"], [13.1, 32.3, 2, "65% C 2p, 33% H 1s"], [13.7, 27.0, 6, "58% C 2p, 37% H 1s"], [14.0, 27.0, 4, "62% C 2p, 25% H 1s"], [14.6, 29.5, 2, "69% C 2p"], [16.0, 28.1, 2, "66% C 2p, 27% H 1s"], [18.4, 33.9, 2, "37% C 2p, 33% H 1s"], [21.7, 48.9, 6, "47% C 2s, 32% H 1s"], [24.9, 283.9, 2, "77% Ga 3d"], [25.2, 103.5, 2, "52% C 2s, 22% Ga 3d"], [25.3, 341.7, 8, "96% Ga 3d"], [104.5, 165.6, 6, "100% Ga 3p", "DFT's"], [155.4, 87.9, 2, "99% Ga 3s", "DFT's"], [279.2, 435.5, 10, "99% C 1s", "DFT's"]], "BEB_cross_section_Å²": {"10 eV": 0.282, "12 eV": 1.03, "15 eV": 2.88, "20 eV": 7.01, "30 eV": 12.7, "50 eV": 17.2, "70 eV": 18.0, "100 eV": 17.5, "200 eV": 13.9, "500 eV": 8.33, "1000 eV": 5.14}, "its_peak": {"eV": 72, "Å²": 18.0}, "BEB_rate_coefficient_for_Maxwellian_electrons_m³_per_s": {"kT = 2 eV": 5.7e-16, "kT = 3 eV": 4.2e-15, "kT = 5 eV": 2.6e-14, "kT = 10 eV": 1.3e-13}, "agreement": "Its first level, at 8.58 eV, is 2% above ωB97M-V's vertical ionisation energy. Its peak is 10% above that on Hartree–Fock's levels, and its rate at kT = 3 eV is 12% above theirs."}, "in_ωB97M-V": {"dipole_moment_D": 0.44, "mean_polarisability_Å³": 14.0}, "atoms_in_ωB97X-D3(BJ)_Å": "Ga 0.000 0.000 0.000; C 1.190 0.143 1.591; C 2.308 0.731 0.788; C 3.082 0.057 -0.083; H 0.856 0.808 2.398; H 1.434 -0.852 1.989; H 2.422 1.823 0.832; H 3.017 -1.033 -0.180; H 3.833 0.569 -0.691; C -0.877 1.620 -0.693; H -1.941 1.622 -0.401; H -0.422 2.539 -0.292; H -0.842 1.663 -1.793; C -0.139 -1.760 -0.871; H 0.712 -2.410 -0.617; H -0.206 -1.678 -1.966; H -1.055 -2.267 -0.522", "run_times": ["ωB97X-D3(BJ) relaxations of a neutral species, with its vibrations, and its single points in four functionals and with spin–orbit coupling, and its ions at that structure, its Hartree–Fock orbitals and its dipole in small fields, in PySCF (17 atoms): 427 s on 8 vCPUs (AMD EPYC).", "ωB97X-D3(BJ) single points of a neutral and its cation, with the neutral's Hartree–Fock orbitals and G0W0 levels, in PySCF (17 atoms): 155 s on 4 vCPUs (AMD EPYC)."]}